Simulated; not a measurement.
{"formula": "Tb3NS3", "space_group": "Pnma", "property": "elastic stiffness", "method": {"name": "r²SCAN, from the stresses under strains of about 1% with the atoms relaxed, at 0 K", "program": "our DFT code", "known_error": "In our tests of r²SCAN on semiconductors and insulators without moments, the bulk modulus was typically 6% from the measured one (167 crystals), and the shear modulus 4%, mostly too high (57)."}, "notes": ["The constants are the independent ones, in Voigt's notation, with x along a and y in the plane of a and b.", "The first three moduli are a polycrystal's, as Hill's means of Reuss's and Voigt's bounds, and they give the sound speeds and the Debye temperature. The hydrostatic bulk modulus is a single crystal's, in the limit of zero pressure. The minimum conductivity is Cahill's estimate of what vibrations alone would carry in the same solid fully disordered, at high temperature, and isn't the crystal's.", "An elastically stable crystal can still have unstable vibrations.", "With 4f held in the core, any softening from those electrons' order or their response to a strain is left out. In our tests on 19 such crystals of trivalent lanthanides, eight of them elements, the bulk modulus was typically 4% from the measured one.", "The remaining notes are on the crystal's structure and ground state.", "Tb is calculated as trivalent, with its 4f electrons held in the core, so their moment and levels are left out. Its PAW file is pslibrary's, regenerated with an added f projector that was set by agreement with VASP.", "The gap in r²SCAN is typically 20 to 30% too narrow, by our tests."], "caution": "The crystal's structure or ground state is in some doubt; see the notes after the results.", "values": {"bulk_modulus_GPa": 73.3, "shear_modulus_GPa": 37.4, "young_modulus_GPa": 96.0, "poisson_ratio": 0.28, "elastically_stable": true, "elastic_constants_GPa": {"C11": 122, "C12": 46.2, "C13": 46.0, "C22": 163, "C23": 56.2, "C33": 94.9, "C44": 48.6, "C55": 43.1, "C66": 26.1}, "density_g_per_cm3": 6.56, "hydrostatic_bulk_modulus_GPa": 71.5, "bulk_modulus_bounds_GPa": [71.5, 75.1], "shear_modulus_bounds_GPa": [35.9, 38.9], "universal_anisotropy_index": 0.47, "bulk_over_shear_modulus": 1.96, "young_moduli_along_x_y_z_GPa": [96.5, 126, 67.2], "linear_compressibilities_along_x_y_z_per_TPa": [4.72, 2.46, 6.79], "longitudinal_sound_speed_km_per_s": 4.33, "transverse_sound_speed_km_per_s": 2.39, "mean_sound_speed_km_per_s": 2.66, "debye_temperature_K": 286, "minimum_lattice_thermal_conductivity_W_per_m_K": 0.66}, "structure": {"cell": {"a": 11.979, "b": 3.843, "c": 12.904}, "sites": [["Tb", "4c", 0.048, 0.25, 0.1434], ["Tb", "4c", 0.0668, 0.25, 0.6317], ["Tb", "4c", 0.2115, 0.25, 0.86], ["N", "4c", 0.0349, 0.25, 0.7982], ["S", "4c", 0.0931, 0.25, 0.4], ["S", "4c", 0.2759, 0.25, 0.1919], ["S", "4c", 0.3671, 0.25, 0.4908]], "relaxed_in": "r²SCAN", "starting_structure": "a calculated one from the Materials Project"}, "ground_state": {"method": "r²SCAN", "program": "our DFT code", "energy_above_hull_meV_per_atom": 3, "magnetic_order_without_4f_moments": "none"}, "notes_on_the_results": {"notes": ["The remaining notes are on the crystal's structure and ground state.", "Learned potentials relaxed some other structures of this formula and put them higher, and DFT didn't calculate them, so one may still be lower."]}, "run_times": {"this_property": ["Our DFT code, r²SCAN relaxation in a fixed cell for the elastic constants, 7 runs (28 atoms, 32 k-points): from 22 s (3 steps) to 52 s (6 steps) on 16 vCPUs (AMD EPYC), summing to 4.7 min."]}}